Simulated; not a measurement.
{"formula": "IO2F", "space_group": "P2_12_12_1", "property": "Seebeck coefficient against doping and temperature", "of": {"carriers": "holes"}, "method": {"name": "Boltzmann equation at a constant relaxation time, on HSE06's bands with spin–orbit coupling, as our own script fitted them to its levels and r²SCAN's", "program": "The DFT code and BoltzTraP2 26.3.1", "known_error": "In our only tests with gaps over 1 eV in r²SCAN, on three oxides and TiCoSb, whose gaps reach 2.2 eV, it fell short of all 14 measured coefficients, typically by a third."}, "notes": ["BoltzTraP2 interpolated the bands from 131 k-points that symmetry leaves distinct, and misses further points near the edges by about 2 meV.", "Each mass is that of one parabolic band with as many holes and the same conductivity or Seebeck coefficient.", "The values without an axis are for grains of all orientations side by side.", "While one sign of carrier conducts, the coefficient depends on how the relaxation time changes with energy, and not on its length. The second set of values has scattering in proportion to the density of states, which in doped crystals missed measurements by more, nearly always falling short, and sometimes had the wrong sign.", "Doping only moves the Fermi level in the static crystal's bands, which is crude at 10²¹ per cm³. Phonon drag and polarons are left out, and whether the crystal can be so doped or so heated isn't calculated.", "The remaining notes are on the crystal's structure and ground state.", "The gap of a halide in r²SCAN+rVV10 is typically 25 to 35% too narrow, by our tests.", "With spin–orbit coupling a gap in r²SCAN+rVV10 is usually too narrow, so it needn't be nearer the real one than the gap without."], "caution": "Some of these results are doubtful; see the notes after them.", "values": {"net_doping_per_cm3": [1e+18, 1e+19, 1e+20, 1e+21], "seebeck_coefficient_microvolt_per_K": {"300 K": [659, 461, 270, 103], "600 K": [747, 549, 352, 163], "900 K": [789, 591, 393, 198]}, "seebeck_coefficient_with_scattering_by_density_of_states_microvolt_per_K": {"300 K": [576, 379, 199, 78], "600 K": [692, 494, 300, 125], "900 K": [746, 547, 350, 162]}, "seebeck_coefficient_by_axis_microvolt_per_K": {"a": {"300 K": [667, 470, 277, 102], "600 K": [738, 540, 342, 145], "900 K": [766, 567, 369, 168]}, "b": {"300 K": [663, 466, 273, 102], "600 K": [752, 553, 356, 168], "900 K": [797, 599, 401, 207]}, "c": {"300 K": [626, 429, 244, 110], "600 K": [742, 544, 348, 166], "900 K": [788, 590, 392, 198]}}, "conductivity_over_relaxation_time_1e18_per_ohm_m_s": {"300 K": [0.011, 0.11, 1.0, 9.5], "600 K": [0.0093, 0.093, 0.93, 8.7], "900 K": [0.0082, 0.082, 0.82, 7.7]}, "conductivity_over_relaxation_time_by_axis_1e18_per_ohm_m_s": {"a": {"300 K": [0.0074, 0.074, 0.73, 7.0], "600 K": [0.0065, 0.065, 0.65, 6.0], "900 K": [0.0053, 0.053, 0.53, 4.8]}, "b": {"300 K": [0.02, 0.2, 2.0, 18], "600 K": [0.018, 0.18, 1.8, 17], "900 K": [0.016, 0.16, 1.6, 16]}, "c": {"300 K": [0.0047, 0.046, 0.42, 3.3], "600 K": [0.0036, 0.035, 0.35, 3.2], "900 K": [0.0031, 0.031, 0.31, 2.9]}}, "fermi_level_below_the_valence_band_top_eV": {"300 K": [-0.13, -0.07, 0.0, 0.09], "600 K": [-0.32, -0.2, -0.08, 0.07], "900 K": [-0.53, -0.35, -0.17, 0.03]}, "conductivity_mass_in_electron_masses": {"300 K": [2.6, 2.6, 2.7, 3.0], "600 K": [3.0, 3.0, 3.0, 3.2], "900 K": [3.4, 3.4, 3.4, 3.6]}, "seebeck_mass_in_electron_masses": {"300 K": [3.6, 3.6, 3.7, 3.7], "600 K": [3.6, 3.6, 3.6, 3.4], "900 K": [3.3, 3.3, 3.3, 3.2]}, "highest_power_factor_over_relaxation_time_1e10_W_per_m_K2_s": {"300 K": 11, "600 K": 23, "900 K": 30}, "doping_at_that_power_factor_per_cm3": {"300 K": 5e+20, "600 K": 1e+21, "900 K": 1e+21}, "seebeck_coefficient_at_that_power_factor_microvolt_per_K": {"300 K": 145, "600 K": 166, "900 K": 198}, "gap_of_these_bands_eV": 3.96}, "structure": {"cell": {"a": 5.341, "b": 5.613, "c": 7.572}, "sites": [["I", "4a", 0.2092, 0.1071, 0.1677], ["O", "4a", 0.0696, 0.4479, 0.2567], ["O", "4a", 0.1031, 0.1682, 0.9488], ["F", "4a", 0.1313, 0.1793, 0.5808]], "relaxed_in": "r²SCAN+rVV10", "starting_structure": "a measured one from the Crystallography Open Database"}, "ground_state": {"method": "r²SCAN+rVV10", "program": "dft", "energy_above_hull_meV_per_atom": 0, "magnetic_order": "none"}, "notes_on_the_results": {"notes": ["The bands are r²SCAN's, corrected by a fit to HSE06's own levels at 38 k-points. Near the edges the fit misses a point that is left out of it by about 5 meV, on average.", "The bands have a gap of 3.96 eV, against a gap of 3.12 eV in r²SCAN with spin–orbit coupling.", "Within 0.3 eV of their top, the valence bands have maxima at a point near k = (0, 0, 0.38) (2 valleys, in one spin–orbit branch), at the zone-boundary point k = (0, 0, 0.5) (one valley, in one spin–orbit branch, 0.02 eV lower), at the zone-boundary point k = (0, 0, 0.5) (one valley, 0.06 eV lower) and at the zone-boundary point k = (0.5, 0, 0) (one valley, in one spin–orbit branch, 0.27 eV lower). Here k is in the reciprocal axes of the conventional cell. Valleys with a barrier of under 15 meV between them count as one. Where the coupling parts the spins, a valley that is named for a point may lie beside it.", "The highest power factor is sought among the dopings of 10¹⁷ to 10²¹ per cm³ that give the coefficient the carriers' own sign, and leave the Fermi level within 0.5 eV of the gap. At 900 K it is still rising at one of those limits.", "The remaining notes are on the crystal's structure and ground state.", "An estimate puts this formula's other structure higher. It rests on a stored DFT result in the DFT code's r²SCAN, shifted by a fit to the scale of the DFT code's r²SCAN+rVV10. Only the shift depends on a structure that a learned potential relaxed."]}, "run_times": {"this_property": ["r²SCAN single point, 2 runs (16 atoms): 10 s (36 k-points) and 49 s (180 k-points) on 4 vCPUs (AMD EPYC).", "r²SCAN single point with band energies (16 atoms, 36 k-points, bands at 73 k-points): 13 s on 16 vCPUs (AMD EPYC).", "r²SCAN single point with band energies, 2 runs (16 atoms, 36 k-points): 15 s (bands at 7 k-points) and 21 s (bands at 8 k-points) on 4 vCPUs (AMD EPYC).", "r²SCAN+SOC single point with band energies, 4 runs (16 atoms, 36 k-points): from 13 s (bands at 8 k-points) to 46 s (bands at 96 k-points) on 16 vCPUs, summing to 93 s.", "Gaussian-process model of a hybrid's correction to the bands, 3 runs: 1 s each on 4 vCPUs (AMD EPYC), summing to 3 s.", "HSE06+SOC single point with band energies, 3 runs (16 atoms, 3×3×3 k-mesh, light settings): from 2.4 min (bands at 9 k-points) to 8.8 min (bands at 12 k-points) on 16 vCPUs, summing to 15 min.", "BoltzTraP2, band interpolation and Boltzmann transport (16 atoms, 26 bands, 131 irreducible k-points): 7 s on 4 vCPUs (AMD EPYC).", "BoltzTraP2, band interpolation and search for valleys (16 atoms, 26 bands, 131 irreducible k-points): 2 s on 4 vCPUs (AMD EPYC).", "Together these used 4.6 vCPU-hours."]}}